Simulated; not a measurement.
{"formula": "Ca5Pt3", "space_group": "I4/mcm", "property": "relaxed structure and formation energy", "method": {"name": "r²SCAN", "program": "our DFT code", "known_error": "On alloys and other crystals with few anions or none in our tests, it missed measured formation enthalpies by 0.05 eV per atom and volumes by 1.5% on average. Its competing phases and elements may have used one too. Put on one zero, their energies agreed within 0.13 meV per atom in nine of ten, but about one magnetic run in fifty ended in another state."}, "notes": ["A learned potential took the relaxation's first steps, and DFT finished it. No distortion of lower symmetry was looked for, except any that an order of spins or orbitals brings, so the crystal may be unstable against one.", "The values with spin–orbit coupling rest on a further run, with no atom moved. All the others leave it out. In our tests on six compounds, our DFT code and VASP differed by 0.01 eV per atom on average in the coupling's effect on the formation energy.", "The hull is built from a list of measured and predicted phases of these elements, in the same method. Most of those were relaxed by a learned potential and then loosely by DFT, which in a few left the potential's cell as it was.", "In our tests the cohesive energies of 22 transition metals missed by 0.4 eV per atom on average, and a compound carries its elements' errors in proportion.", "The states at the Fermi level are averaged over about 0.1 eV.", "A label such as Ca1 counts that element's sites, in the structure's order.", "The formation energy is relative to fcc Ca and fcc Pt.", "The relaxed crystal is itself among the listed phases, one from the Materials Project."], "caution": "Some of these results are doubtful; see the notes after them.", "values": {"formation_energy_eV_per_atom": -0.843, "energy_above_hull_meV_per_atom": 33, "cohesive_energy_eV_per_atom": 4.28, "band_gap_eV": 0.0, "states_at_fermi_level_per_eV_per_atom": 0.3, "unenhanced_sommerfeld_coefficient_mJ_per_K2_per_mol_of_atoms": 0.71, "density_g_per_cm3": 6.74, "volume_Å3_per_atom": 24.21, "magnetic_order": "none", "formation_energy_with_spin_orbit_eV_per_atom": -0.805, "band_gap_with_spin_orbit_eV": 0.0, "states_at_fermi_level_with_spin_orbit_per_eV_per_atom": 0.29, "dimensions_of_bonding": 3, "is_polar": false, "nearest_neighbours_Å": {"Ca–Pt": 2.91, "Pt–Pt": 2.98}, "neighbours": {"Ca1": "4 Pt at 2.91 Å and 10 Ca (2 at 2.98 and 8 at 3.74 Å)", "Ca2": "6 Pt at 2.98 to 3.45 Å and 9 Ca at 3.32 to 3.74 Å", "Pt1": "2 Pt at 2.98 Å and 8 Ca at 2.98 Å", "Pt2": "10 Ca at 2.91 to 3.45 Å"}, "lowest_mixture_of_other_formulas": [{"formula": "Ca3Pt2", "space_group": "R-3", "share_of_atoms": 0.75, "formation_energy_eV_per_atom": -0.911, "structure_is_from": "the Materials Project"}, {"formula": "Ca7Pt3", "space_group": "Pnma", "share_of_atoms": 0.25, "formation_energy_eV_per_atom": -0.769, "structure_is_by_analogy": true}], "energy_above_that_mixture_meV_per_atom": 33}, "structure": {"cell": {"a": 11.405, "c": 5.957}, "sites": [["Ca", "4b", 0, 0.5, 0.25], ["Ca", "16k", 0.0833, 0.2107, 0], ["Pt", "4a", 0, 0, 0.25], ["Pt", "8h", 0.1553, 0.6553, 0]], "relaxed_in": "r²SCAN", "before_relaxation": {"source": "a calculated one from the Materials Project", "space_group": "I4/mcm", "cell": {"a": 11.433, "c": 5.957}, "sites": [["Ca", "4b", 0, 0.5, 0.25], ["Ca", "16k", 0.0831, 0.211, 0], ["Pt", "4a", 0, 0, 0.25], ["Pt", "8h", 0.1555, 0.6555, 0]]}}, "notes_on_the_results": {"notes": ["In a separate calculation of its elastic constants at 0 K, a strain lowered the structure's energy, so it came out mechanically unstable. These values are for it undistorted.", "Another structure of this formula, one built by analogy with a form of Ca₅Zn₃, in space group I4/mcm too but with its atoms arranged differently, lies 26 meV per atom below the crystal. That structure has a formation energy of −0.869 eV per atom and 25.2 Å³ per atom, and is listed with 16 atoms in its primitive cell. On its own mesh of k-points, that structure's gap is zero in r²SCAN.", "No lower state came from starting with parallel spins."]}, "run_times": {"relaxation_and_ground_state": ["Our DFT code, r²SCAN single point, 4 runs (16 atoms): from 12 s (81 k-points, light settings) to 23 s (24 k-points, spin-polarised) on 4 vCPUs (AMD EPYC), summing to 63 s.", "Our DFT code, r²SCAN single point (16 atoms, 320 k-points): 8 s on 16 vCPUs (AMD EPYC).", "Our DFT code, r²SCAN relaxation (16 atoms, 160 k-points, 4 steps): 15 s on 16 vCPUs (AMD EPYC).", "Our DFT code, r²SCAN single point with band energies, 3 runs (16 atoms, 160 k-points): from 9 s (bands at 23 k-points) to 36 s (bands at 231 k-points) on 16 vCPUs (AMD EPYC), summing to 61 s.", "Our DFT code, r²SCAN single point with band energies (16 atoms, 160 k-points, bands at 6 k-points): 23 s on 4 vCPUs (AMD EPYC).", "Our DFT code, r²SCAN single point with density of states (16 atoms, 45 k-points, 360-point k-mesh for the density of states): 13 s on 16 vCPUs (AMD EPYC).", "Our DFT code, r²SCAN+SOC single point with density of states (16 atoms, 45 k-points, 360-point k-mesh for the density of states): 34 s on 16 vCPUs (AMD EPYC).", "Together these used 41 vCPU-minutes."]}}